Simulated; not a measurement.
{"formula": "Tl2SrSiO4", "space_group": "Pmn2_1", "property": "relaxed structure and formation energy", "method": {"name": "r²SCAN+rVV10", "program": "our DFT code", "known_error": "On layered crystals in our tests, it missed measured formation enthalpies by 0.08 eV per atom and volumes by 1.9% on average. Its competing phases and elements may have used any of our builds. Put on one zero, their energies agreed within 0.13 meV per atom in nine of ten, but about one magnetic run in fifty ended in another state."}, "notes": ["The values with spin–orbit coupling rest on a further run, with no atom moved. All the others leave it out. In our tests on six compounds, our DFT code and VASP differed by 0.01 eV per atom on average in the coupling's effect on the formation energy.", "The hull is built from a list of measured and predicted phases of these elements, in the same method. Most of those were relaxed by a learned potential and then loosely by DFT, which in a few left the potential's cell as it was.", "Without spin–orbit coupling, which lowers free atoms of Tl, Pb, Bi and Po, the cohesive energy is too high.", "A label such as O1 counts that element's sites, in the structure's order.", "Our list of phases has no other structure of this formula, so none was compared.", "The gap in r²SCAN+rVV10 is typically 20 to 30% too narrow, by our tests."], "structure": {"cell": {"a": 7.19, "b": 7.802, "c": 5.378}, "sites": [["Tl", "4b", 0.2517, 0.1619, 0], ["Sr", "2a", 0, 0.3981, 0.4928], ["Si", "2a", 0, 0.6098, 0.9974], ["O", "2a", 0, 0.3963, 0.0142], ["O", "2a", 0, 0.6649, 0.703], ["O", "4b", 0.1879, 0.6747, 0.1364]], "relaxed_in": "r²SCAN+rVV10", "before_relaxation": {"source": "a calculated one from the Alexandria database", "space_group": "Pmn2_1", "cell": {"a": 7.272, "b": 8.694, "c": 5.416}, "sites": [["Tl", "4b", 0.2497, 0.1869, 0], ["Sr", "2a", 0, 0.405, 0.4986], ["Si", "2a", 0, 0.6171, 0.9895], ["O", "2a", 0, 0.4251, 0.0263], ["O", "2a", 0, 0.653, 0.6863], ["O", "4b", 0.1904, 0.6865, 0.1102]]}}, "values": {"formation_energy_eV_per_atom": -2.251, "energy_above_hull_meV_per_atom": 89, "cohesive_energy_eV_per_atom": 5.11, "band_gap_eV": 1.27, "gap_is_direct": false, "least_direct_gap_eV": 1.47, "density_g_per_cm3": 6.48, "volume_Å3_per_atom": 18.86, "magnetic_order": "none", "formation_energy_with_spin_orbit_eV_per_atom": -2.218, "band_gap_with_spin_orbit_eV": 1.22, "least_direct_gap_with_spin_orbit_eV": 1.41, "dimensions_of_bonding": 2, "is_polar": true, "nearest_neighbours_Å": {"Si–O": 1.63, "Sr–O": 2.37, "Tl–O": 2.37}, "neighbours": {"Tl": "3 O (1 at 2.37, 1 at 2.49 and 1 at 2.57 Å) [distorted TlO₃ trigonal pyramid]", "Sr": "5 O at 2.37 to 2.80 Å [2 more O at 3.19 Å]", "Si": "4 O (2 at 1.63, 1 at 1.64 and 1 at 1.67 Å) [SiO₄ tetrahedron]", "O1": "1 Si at 1.67 Å, 2 Sr at 2.57 and 2.80 Å and 2 Tl at 2.57 Å", "O2": "1 Si at 1.64 Å, 1 Sr at 2.37 Å and 2 Tl at 2.49 Å", "O3": "1 Si at 1.63 Å, 1 Tl at 2.37 Å and 1 Sr at 2.44 Å"}, "shortest_distances_of_other_pairs_Å": {"Sr–Si": 3.13, "Tl–Tl": 3.57, "Tl–Si": 3.68, "Tl–Sr": 3.7}, "lowest_mixture_of_other_formulas": [{"formula": "Tl6Si2O7", "space_group": "P-3", "share_of_atoms": 0.469, "formation_energy_eV_per_atom": -1.721, "structure_is_from": "the Materials Project"}, {"formula": "Sr2SiO4", "space_group": "P2_1/c", "share_of_atoms": 0.438, "formation_energy_eV_per_atom": -3.358, "structure_is_from": "the Materials Project"}, {"formula": "Tl2O", "space_group": "R-3m", "share_of_atoms": 0.094, "formation_energy_eV_per_atom": -0.68, "structure_is_from": "the Materials Project"}], "energy_above_that_mixture_meV_per_atom": 89}, "notes_on_the_results": {"notes": ["DFT reaches this structure both by itself and after a learned potential has taken the relaxation's first steps. No distortion of lower symmetry was looked for, except any that an order of spins or orbitals brings, so the crystal may be unstable against one.", "Through its 3 O, Tl shares an edge with 1 Sr, and corners with 2 Tl (Tl–O–Tl 89 to 92°), 2 Sr and 3 Si. Through its 5 O, Sr shares edges with 2 Tl and 1 Si, and corners with 4 Tl, 2 Sr (Sr–O–Sr 179°) and 3 Si. Through its 4 O, Si shares an edge with 1 Sr, and corners with 6 Tl and 3 Sr.", "The strongest bonds, judged by their lengths, form layers, and the shortest contact between those is Tl–Tl at 3.69 Å.", "The formation energy is relative to hcp Tl, fcc Sr (ferromagnetic in r²SCAN+rVV10, unlike the real metal; the moments lower that metal by about 8 meV per Sr atom), diamond Si and O₂ molecules.", "No moments survive from a start with parallel spins.", "The band gap is indirect, from the zone-boundary point k = (0, 0.5, 0) to Γ. The least direct gap lies at a point near k = (0, 0.17, 0). Here k is in the reciprocal axes of the conventional cell."]}, "run_times": {"relaxation_and_ground_state": ["The learned potential PET-MAD, first guess at the structure, which DFT may not use (16 atoms): 17 s on 4 vCPUs (Intel Xeon).", "Our DFT code, r²SCAN+rVV10 single point, 3 runs (16 atoms): from 16 s (24 k-points) to 39 s (36 k-points, spin-polarised) on 4 vCPUs (Intel Xeon), summing to 91 s.", "Our DFT code, r²SCAN+rVV10 relaxation, 3 runs (16 atoms): from 10 s (24 k-points, 6 steps) to 18 s (144 k-points, 2 steps) on 16 vCPUs (Intel Xeon), summing to 46 s.", "Our DFT code, r²SCAN+rVV10 relaxation (16 atoms, 24 k-points, 6 steps): 34 s on 4 vCPUs (Intel Xeon).", "Our DFT code, r²SCAN+rVV10 single point with band energies (16 atoms, 36 k-points, bands at 73 k-points): 21 s on 16 vCPUs (Intel Xeon).", "Our DFT code, r²SCAN+rVV10 single point with band energies (16 atoms, 36 k-points, bands at 15 k-points): 38 s on 4 vCPUs (Intel Xeon).", "Our DFT code, r²SCAN+rVV10+SOC single point with band energies (16 atoms, 24 k-points, bands at 13 k-points): 22 s on 16 vCPUs (Intel Xeon).", "Together these used 36 vCPU-minutes."]}}